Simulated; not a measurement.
{"formula": "Cd5MnBr12", "space_group": "C2/m", "property": "magnetic ground state among collinear orders", "method": {"name": "r²SCAN+U+rVV10 (U = 1.7 eV on Mn)", "program": "dft", "known_error": "On oxides and halides with a U in our tests, it told rightly whether a magnet has a net moment or is an antiferromagnet in 158 of 184, missed measured ordered moments by 0.3 μB on average, and gave an order to 10 of 11 that really have none. Its competing phases and elements may have used any of our builds. Put on one zero, their energies agreed within 0.13 meV per atom in nine of ten, but about one magnetic run in fifty ended in another state."}, "notes": ["The moments are spins alone, and a site's is that within a sphere whose radius is about 0.4 of its atom's shortest bond.", "In our tests on five chlorides and bromides, the gap in r²SCAN with a U was up to 1.5 eV too narrow.", "The nearest spins form triangles, whose three spins can't all be opposed. So a non-collinear order, which this search leaves out, may be lower."], "caution": "Some of these results are doubtful; see the notes after them.", "structure": {"cell": {"a": 6.861, "b": 11.884, "c": 12.763, "beta": 79.69}, "sites": [["Cd", "2a", 0, 0, 0], ["Cd", "4g", 0, 0.3333, 0], ["Cd", "4h", 0, 0.1667, 0.5], ["Mn", "2d", 0, 0.5, 0.5], ["Br", "4i", 0.1341, 0, 0.6227], ["Br", "4i", 0.2913, 0, 0.1255], ["Br", "8j", 0.1216, 0.3375, 0.6227], ["Br", "8j", 0.2084, 0.1668, 0.8745]], "relaxed_in": "r²SCAN+U+rVV10 (U = 1.7 eV on Mn)", "starting_structure": "a calculated one from the Alexandria database"}, "values": {"magnetic_order": "antiferromagnetic", "kind_of_order_is_decided_in_this_method": false, "net_moment_μB_per_formula_unit": 0.0, "site_moments_μB": {"Mn": [4.57, -4.57]}, "list_of_orders": [{"order": "the ground state's order (spins opposed in 2/3 of the Mn–Mn pairs at 6.86 Å and all at 12.76 Å)", "energy_meV_per_magnetic_atom": -0.4}, {"order": "spins opposed in 2/3 of the Mn–Mn pairs at 6.86 Å and none at 12.76 Å", "energy_meV_per_magnetic_atom": -0.4}, {"order": "spins opposed in none of the Mn–Mn pairs at 6.86 Å and all at 12.76 Å", "energy_meV_per_magnetic_atom": 0.0}, {"order": "parallel spins", "energy_meV_per_magnetic_atom": 0}]}, "ground_state": {"method": "r²SCAN+U+rVV10", "program": "dft", "energy_above_hull_meV_per_atom": 1}, "notes_on_the_results": {"notes": ["By their coarse meshes of k-points, the list's energies can be several meV off.", "The lowest orders that were compared lie within 1 meV per magnetic atom of each other, so in this method the crystal would order only below about 10 K, if at all, unless other pairs of spins couple more strongly.", "The magnetic order is undecided, since the lowest states are too close to rank with confidence. One of them has a net moment of 5.0 μB per formula unit, and the values are for another. Spins are opposed in 2/3 of the Mn–Mn pairs at 6.86 Å. With its spins parallel, the net moment is 5.00 μB per formula unit, which counts the spin outside the spheres too.", "This is the lowest state found from ten collinear starts. The list's distances and energies, per Mn, are from rougher runs with fewer k-points, on the structure relaxed from parallel spins. With the full k-points, and relaxed only where that promised a gain, this state lies 0.3 meV per Mn below parallel spins. Relaxing this order promised next to no gain, so its structure is the one to which the parallel start relaxed."]}}